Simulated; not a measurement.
{"formula": "Ce(HCO2)3", "space_group": "R3m", "property": "band gap and magnetic moments under pressure", "method": {"name": "r²SCAN+U (U = 1 eV on Ce), from cells of slightly less and more volume with the shape and atoms relaxed, at 0 K", "program": "dft", "known_error": "In our tests of r²SCAN on nine mostly stiff crystals without moments, the gap's dE/d ln V was on average 1.0 eV from the measured one and its dE/dP 7 meV per GPa, though a soft crystal's error per GPa can be many times that, and those tests say nothing of a magnet's slopes."}, "notes": ["The remaining notes are on the crystal's structure and ground state.", "In our tests on UO₂, CeO₂ and CeF₃, the gap in r²SCAN+U was about 1 to 3 eV too narrow (against the measured gaps in Chen and Kaltsoyannis, J. Phys. Chem. C 126, 11426, 2022; Lukens et al., Chemical Science, 2023; and Itoh et al., Journal of Luminescence, 2009).", "r²SCAN+U can choose the wrong magnetic order, or give one to a crystal that really has none."], "caution": "Some of these results are doubtful; see the notes after them.", "structure": {"cell": {"a": 10.676, "c": 4.128}, "sites": [["Ce", "3a", 0, 0, 0], ["H", "9b", 0.1617, 0.8383, 0.461], ["C", "9b", 0.1804, 0.8196, 0.2085], ["O", "9b", 0.1345, 0.8655, 0.9859], ["O", "9b", 0.2482, 0.7518, 0.1637]], "relaxed_in": "r²SCAN+U (U = 1 eV on Ce)", "starting_structure": "a measured one from the Crystallography Open Database"}, "values": {"gap_slope_with_pressure_meV_per_GPa": -11.6, "gap_slope_with_log_volume_eV": 0.9, "least_direct_gap_slope_with_log_volume_eV": 0.62, "log_moment_slope_with_log_volume": 0.01, "hydrostatic_bulk_modulus_GPa": 78.0}, "ground_state": {"method": "r²SCAN+U", "program": "dft", "energy_above_hull_meV_per_atom": 121, "band_gap_eV": 1.93, "magnetic_order": "ferromagnetic", "kind_of_order_is_decided_in_this_method": false}, "notes_on_the_results": {"notes": ["With 2% less and more volume (steps of 0.02 in ln V), and the shape and atoms relaxed, in the same magnetic order, the pressure changes by +1.64 and −1.48 GPa, which is a bulk modulus of 78.0 GPa. Each 1% of volume changes a by 0.30% and c by 0.40%.", "The r²SCAN+U gap changes by −20 meV when squeezed and by +16 meV when stretched, so dE/d ln V is 0.90 eV and dE/dP is −11.6 meV per GPa.", "The least direct gap changes by −14 meV when squeezed and by +11 meV when stretched, so its dE/d ln V is 0.62 eV and its dE/dP is −8.0 meV per GPa.", "The integral of the spin density's size, which is 0.08 μB per atom, changes by −0.03% when squeezed and by +0.03% when stretched, so d ln m/d ln V is 0.01. The net moment doesn't change.", "A slope of under 1 eV in the volume is within the method's error, so even its sign is unsure.", "The remaining notes are on the crystal's structure and ground state.", "The magnetic order is undecided, since the lowest states are too close to rank with confidence.", "The gap depends on the order: in r²SCAN+U and on the same k-points, another state, with opposed spins and no net moment, has a gap that is 0.07 eV wider."]}, "run_times": {"this_property": ["r²SCAN+U relaxation in a fixed cell, 5 runs (13 atoms, 320 k-points, spin-polarised): from 40 s (1 step) to 2.5 min (8 steps) on 16 vCPUs (AMD EPYC), summing to 7.1 min.", "r²SCAN+U single point with band energies, 3 runs (13 atoms, 320 k-points, bands at 34 k-points, spin-polarised): 27 to 37 s each on 16 vCPUs (AMD EPYC), summing to 96 s.", "Together these used 2.3 vCPU-hours."]}}